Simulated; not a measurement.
{"formula": "Rb3Co(NO3)Cl4", "space_group": "Pnma", "property": "a calculation that gave no result", "of": {"calculation": "magnetocrystalline anisotropy", "settings": {"functional": "r2SCAN", "self-consistent": false}}, "method": {"name": "magnetocrystalline anisotropy, for the crystal as relaxed in r²SCAN+U (U = 2.3 eV on Co)", "program": "dft"}, "notes": ["The remaining notes are on the crystal's structure and ground state.", "In our tests on five chlorides and bromides, the gap in r²SCAN with a U was up to 1.5 eV too narrow.", "r²SCAN+U can choose the wrong magnetic order, or give one to a crystal that really has none."], "caution": "The crystal's structure or ground state is in some doubt; see the notes after the results.", "structure": {"cell": {"a": 9.376, "b": 10.111, "c": 12.509}, "sites": [["Rb", "4c", 0.0842, 0.25, 0.0336], ["Rb", "8d", 0.1194, 0.5051, 0.3197], ["Co", "4c", 0.1787, 0.25, 0.5905], ["N", "4c", 0.3405, 0.25, 0.2732], ["Cl", "4c", 0.1232, 0.25, 0.7689], ["Cl", "4c", 0.4708, 0.25, 0.005], ["Cl", "8d", 0.197, 0.563, 0.0536], ["O", "4c", 0.2147, 0.25, 0.239], ["O", "8d", 0.0981, 0.6425, 0.7916]], "relaxed_in": "r²SCAN+U (U = 2.3 eV on Co)", "starting_structure": "a measured one from the Crystallography Open Database"}, "ground_state": {"method": "r²SCAN+U", "program": "dft", "energy_above_hull_meV_per_atom": 0, "magnetic_order": "antiferromagnetic", "kind_of_order_is_decided_in_this_method": false}, "notes_on_the_results": {"notes": ["The anisotropy is not settled, since the spins' response to spin–orbit coupling comes out unstable. An unstable response may be the method's fault, or the calculated collinear order may be no minimum.", "The remaining notes are on the crystal's structure and ground state.", "The magnetic order is undecided, since the lowest states are too close to rank with confidence."]}, "run_times": {"this_calculation": ["r²SCAN single point with force-theorem magnetic anisotropy, stopped by an error, 3 runs (48 atoms, 8 k-points, spin-polarised): 6.3 to 9.4 min each on 16 vCPUs (AMD EPYC), summing to 24 min."]}}